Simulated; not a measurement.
{"formula": "MgFeV(P2O7)2", "space_group": "P1", "property": "band gap and magnetic moments under pressure", "method": {"name": "r²SCAN+U (U = 2.5 eV on Fe and 1 eV on V), from cells of slightly less and more volume with the shape and atoms relaxed, at 0 K", "program": "dft", "known_error": "In our tests of r²SCAN on nine mostly stiff crystals without moments, the gap's dE/d ln V was on average 1.0 eV from the measured one and its dE/dP 7 meV per GPa, though a soft crystal's error per GPa can be many times that, and those tests say nothing of a magnet's slopes."}, "notes": ["The remaining notes are on the crystal's structure and ground state.", "In our tests on oxides, the gap in r²SCAN with a U missed measured ones by 0.5 eV on average, and was about as often too wide as too narrow.", "r²SCAN+U can choose the wrong magnetic order, or give one to a crystal that really has none."], "caution": "Some of these results are doubtful; see the notes after them.", "values": {"gap_slope_with_pressure_meV_per_GPa": null, "gap_slope_with_log_volume_eV": null, "least_direct_gap_slope_with_log_volume_eV": null, "log_moment_slope_with_log_volume": 0.05, "hydrostatic_bulk_modulus_GPa": 65.4}, "structure": {"cell": {"a": 4.85, "b": 6.879, "c": 8.244, "alpha": 89.57, "beta": 90.91, "gamma": 70.82}, "sites": [["Mg", "1a", -0.0489, 0.1697, 0.0468], ["Fe", "1a", 0.3703, 0.726, 0.188], ["V", "1a", 0.9265, 0.195, 0.665], ["P", "1a", 0.3406, 0.3769, 0.4537], ["P", "1a", 0.5296, 0.957, 0.8572], ["P", "1a", 0.7552, 0.9809, 0.3599], ["P", "1a", 0.9248, 0.5563, 0.9558], ["O", "1a", -0.0203, 0.9727, 0.2264], ["O", "1a", 0.1637, 0.636, 1.0095], ["O", "1a", 0.0674, 0.3252, 0.4895], ["O", "1a", 0.3243, 0.0081, 0.7143], ["O", "1a", 0.2655, 0.573, 0.3536], ["O", "1a", 0.3776, 0.9722, 0.0211], ["O", "1a", 0.5231, 0.2064, 0.3255], ["O", "1a", 0.5291, 0.3707, 0.603], ["O", "1a", 0.6037, 0.8248, 0.3328], ["O", "1a", 0.7129, 0.7198, 0.8347], ["O", "1a", 0.7482, 0.5075, 0.0959], ["O", "1a", 0.7466, 0.0777, 0.8639], ["O", "1a", 0.8779, 0.9727, 0.5284], ["O", "1a", 1.0294, 0.3555, 0.8627]], "relaxed_in": "r²SCAN+U (U = 2.5 eV on Fe and 1 eV on V)", "starting_structure": "a calculated one from the Materials Project"}, "ground_state": {"method": "r²SCAN+U", "program": "dft", "energy_above_hull_meV_per_atom": 27, "band_gap_eV": 1.13, "magnetic_order": "ferrimagnetic"}, "notes_on_the_results": {"notes": ["With 2% less and more volume (steps of 0.02 in ln V), and the shape and atoms relaxed, in the same magnetic order, the pressure changes by +1.35 and −1.27 GPa, which is a bulk modulus of 65.4 GPa. Each 1% of volume changes a by 0.29%, b by 0.11% and c by 0.46%, and the angles too.", "The r²SCAN+U gap changes by −18 meV when squeezed and by +29 meV when stretched. Those make no single slope. The squeezed side alone gives a dE/d ln V of 0.89 eV and the stretched side 1.43, and neither counts as a result.", "The least direct gap changes by −18 meV when squeezed and by +29 meV when stretched. Those make no single slope. The squeezed side alone gives a dE/d ln V of 0.89 eV and the stretched side 1.43, and neither counts as a result.", "The integral of the spin density's size, which is 0.34 μB per atom, changes by −0.09% when squeezed and by +0.10% when stretched, so d ln m/d ln V is 0.05. The net moment doesn't change.", "The remaining notes are on the crystal's structure and ground state.", "The crystal's relaxation moved far from the starting structure."]}, "run_times": {"this_property": ["r²SCAN+U relaxation in a fixed cell, 11 runs (21 atoms, 160 k-points, spin-polarised): from 3.0 min (5 steps) to 6.4 min (6 steps) on 16 vCPUs (Intel Xeon), summing to 51 min.", "r²SCAN+U single point with band energies, 3 runs (21 atoms, 160 k-points, spin-polarised): from 1.8 min (bands at 71 k-points) to 2.4 min (bands at 67 k-points) on 16 vCPUs (Intel Xeon), summing to 6.1 min.", "Together these used 15 vCPU-hours."]}}